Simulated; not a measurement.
{"formula": "Ba2PdUO6", "space_group": "C2/m", "property": "band gap", "method": {"name": "HSE06, without phonons or spin–orbit coupling, but for the values that name the coupling", "program": "dft", "known_error": "In our three tests on gaps that end in an empty f level, HSE06 without spin–orbit coupling lay 0 to 1.1 eV above the measured optical gap."}, "notes": ["If this gap lies between the filled and the empty d levels of Pd, excitations within that shell can absorb light far below it.", "The change that spin–orbit coupling makes to the gap is from HSE06 made self-consistent with it.", "Coordinates of k are in the reciprocal axes of the conventional cell."], "structure": {"cell": {"a": 11.361, "b": 5.724, "c": 5.703, "beta": 119.07}, "sites": [["Ba", "4i", 0.2472, 0, 0.7254], ["Pd", "2a", 0, 0, 0], ["U", "2d", 0, 0.5, 0.5], ["O", "4i", 0.3046, 0, 0.2314], ["O", "8j", 0.0479, 0.2431, 0.29]], "relaxed_in": "r²SCAN", "starting_structure": "a calculated one from the Alexandria database"}, "values": {"band_gap_eV": 2.81, "gap_type": "direct", "valence_top_at": "zone-boundary point k = (1, 0, −0.5)", "conduction_bottom_at": "zone-boundary point k = (1, 0, −0.5)", "least_direct_gap_eV": 2.81, "band_gap_with_spin_orbit_eV": 2.73, "least_direct_gap_with_spin_orbit_eV": 2.73}, "ground_state": {"method": "r²SCAN", "program": "dft", "energy_above_hull_meV_per_atom": 34, "band_gap_eV": 1.38, "band_gap_with_spin_orbit_eV": 1.22, "magnetic_order": "none"}, "notes_on_the_results": {"notes": ["The conduction bands are as low at the zone-boundary point k = (0, 0, 0.5), to within 0.01 eV."]}, "run_times": {"this_property": ["HSE06 single point with band energies, 2 runs (10 atoms): 42 s (24 k-points, bands at 2 k-points) and 92 s (5×5×5 k-mesh, bands at 7 k-points) on 16 vCPUs.", "HSE06+SOC single point with band energies (10 atoms, 24 k-points, bands at 2 k-points): 4.0 min on 16 vCPUs (Intel Xeon).", "Together these used 99 vCPU-minutes."]}}